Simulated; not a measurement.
{"material": "amorphous Al₇₅Zr₂₀Ti₅ oxide", "nominal_atomic_percent": {"Al": 28.57, "O": 61.9, "Ti": 1.9, "Zr": 7.62}, "how_its_cells_were_made": "The learned potential PET-MAD-S 1.6 cooled 6 melts of about 98 atoms (starting temperature 3000 to 3800 K) at 67 to 83 K/ps, with its pressure corrected to DFT's, to 45% of their starting temperature, and then to 300 K in a few ps. VASP, in r²SCAN+rVV10 without spin, then relaxed each glass's atoms and volume at 0 K. Springs kept the hot anions from pairing. So fast a quench leaves more disorder than a real glass has, and the composition may really crystallise or unmix.", "cell": "Number 3 of 6. One cell's values scatter about the glass's.", "atoms_in_the_cell": {"Al": 28, "O": 60, "Ti": 2, "Zr": 7}, "structure": {"method": "A learned potential's quench, last relaxed in r²SCAN+rVV10 by our DFT code.", "cubic_cell_side_angstrom": 10.339, "positions_angstrom": {"Al": [[0.75, 6.38, 10.2], [3.69, 0.07, 3.39], [8.43, 1.42, 9.53], [3.39, 2.7, 7.05], [1.71, 9.43, 10.12], [7.98, 3.38, 4.8], [9.61, 8.83, 1.42], [4.68, 3.83, 4.51], [2.18, 2.27, 9.77], [1.6, 0.76, 1.98], [3.7, 5.76, 6.67], [5.28, 7.6, 2.69], [5.72, 8.12, 7.47], [5.09, 0.71, 6.34], [4.48, 10.26, 9.22], [8.36, 8.66, 8.92], [3.45, 7.11, 9.35], [6.85, 9.65, 1.09], [1.13, 6.16, 4.64], [8.01, 1.88, 2.01], [6.39, 1.3, 3.88], [2.3, 3.26, 3.71], [6.33, 6.84, 10.31], [0.17, 2.8, 7.51], [6.43, 6.18, 5.16], [4.91, 1.73, 0.91], [1.66, 0.22, 6.92], [2.74, 7.69, 2.22]], "O": [[10.23, 5.38, 1.14], [1.85, 6.71, 8.68], [1.86, 2.65, 8.05], [8.2, 0.65, 0.78], [3.44, 8.88, 9.59], [5.26, 9.8, 7.65], [4.07, 8.72, 3.25], [10.34, 10.23, 2.26], [5.89, 8.08, 1.14], [3.57, 1.16, 1.98], [6.22, 1.9, 2.14], [3.16, 3.21, 5.3], [8.21, 8.63, 0.36], [5.66, 0.2, 0.15], [4.78, 0.8, 4.54], [9.32, 7.76, 7.79], [9.64, 2.59, 9.02], [1.99, 0.29, 3.79], [7.34, 4.91, 8.29], [8.18, 1.76, 3.77], [2.22, 9.24, 1.52], [9.86, 5.6, 9.03], [3.25, 0.89, 6.74], [0.34, 8.17, 0.14], [5.25, 2.3, 7.2], [6.89, 0.22, 5.62], [2.41, 6.6, 0.68], [10.22, 4.29, 6.67], [3.85, 3.77, 2.95], [3.91, 4.35, 7.7], [9.26, 9.66, 5.3], [6.21, 3.05, 4.56], [2.21, 6.32, 6.01], [1.46, 7.47, 3.47], [2.2, 3.76, 0.36], [8.35, 0.06, 8.32], [6.71, 7.67, 6.09], [9.04, 3.09, 1.32], [4.06, 6.4, 2.45], [9.12, 8.24, 3.06], [6.61, 7.06, 3.67], [6.76, 9.85, 2.94], [9.1, 4.23, 3.69], [7.16, 2.61, 9.56], [4.85, 5.43, 5.32], [1.38, 0.87, 0.15], [7.3, 5.57, 0.59], [8.31, 2.44, 6.34], [3.8, 1.52, 9.55], [4.97, 3.48, 0.3], [0.21, 1.22, 6.62], [6.76, 7.81, 8.84], [1.56, 9.13, 5.86], [1.28, 9.53, 8.32], [4.3, 7.13, 7.62], [4.77, 6.03, 9.95], [7.64, 5.05, 5.59], [1.14, 2.46, 2.66], [1.37, 4.75, 3.67], [10.11, 6.83, 5.59]], "Ti": [[10.28, 4.04, 2.43], [8.61, 0.72, 6.45]], "Zr": [[7.66, 8.79, 4.38], [8.94, 5.68, 7.08], [0.53, 9.22, 4.03], [0.96, 7.73, 7.18], [8.64, 4.42, 10.11], [5.74, 3.71, 8.7], [3.69, 4.82, 1.12]]}}, "density": {"method": "The volume that VASP's r²SCAN+rVV10 gave after the learned potential's quench.", "known_error": "It was 4% from the measured density (root mean square) in 45 oxide glasses and dense films.", "g_per_cm3": 3.68}, "thermal_conductivity": {"method": "Calculated by the harmonic theory of Allen and Feldman, in r²SCAN+rVV10 without spin, by our plane-wave PAW DFT code. That relaxed the cell's atoms again at its volume, to 0.003 eV/Å, and found its force constants by perturbation theory, at 500 eV and Γ. They were interpolated to 4×4×4 wavevectors, with the long-ranged forces of the Born charges. A mode's diffusivity sums its couplings to the others by the heat flux, and we gave that sum's delta function a Gaussian's standard deviation of 1.5 meV, which is four spacings of the lower half of the modes. The modes have Bose–Einstein statistics, and the structure is frozen at every temperature. Anharmonicity, the long free paths of sound waves, any electrons' heat and a film's interfaces are left out.", "known_error": "It usually reads low, and it failed its check on films. For about 55 bulk oxide glasses at room temperature, it gave a median 0.8 of the measured value, and 0.65 to 1.1 for eight in ten. About a quarter of those were measured as diffusivities, which we multiplied by our own heat capacities. For 19 oxide and nitride films the median was 0.8 too, but that range was 0.5 to 1.6, and it predicted the changes between one laboratory's films no better than assuming none. In–Zn and In–Ga–Zn oxides read 0.45 to 0.75, and no oxide of Hf or Zr could be checked. Other temperatures are nearly unchecked, and the cold values can be much lower still, as Si₃N₄'s was at 100 K.", "at_300_k_w_per_m_k": 1.25, "along_x_y_and_z_at_300_k_w_per_m_k": [1.21, 1.22, 1.32], "by_temperature_w_per_m_k": {"100 K": 0.495, "150 K": 0.768, "200 K": 0.978, "250 K": 1.13, "300 K": 1.25, "400 K": 1.4, "500 K": 1.49, "600 K": 1.54}}, "dielectric_response": {"method": "Perturbation theory in r²SCAN+rVV10 by our DFT code, on a shifted 2×2×2 mesh, with the ions' part from the harmonic modes at Γ. One soft mode can dominate that part in a cell.", "known_error": "These weren't themselves checked against measurements. In 356 oxide cells both constants were a median 2% above those of a method in VASP, whose static constant erred by about 25% against measured oxides. That one was 1.6 to 1.8 times too high for five of nine films with much La or Zr, and only 0.4 to 0.6 of the four highest measured constants, those of Nb₂O₅, SrTa₂O₆, LaLuO₃ and a bismuth borate.", "electronic_dielectric_constant": 3.26, "static_dielectric_constant": 9.62, "mean_born_charges_e": {"Al": 2.88, "O": -2.0, "Ti": 4.07, "Zr": 4.5}}, "run_times": ["r²SCAN+rVV10 relaxation, perturbation theory with a field and Allen–Feldman sums in our DFT code (97 atoms): 418 s on 16 vCPUs (AMD EPYC)."]}